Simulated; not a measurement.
{"material": "amorphous Si₂Ta₂O₉ on 4H-SiC", "family": "amorphous insulators on GaN and silicon carbide", "design": {"channel": "4H-SiC", "host": "Ta", "guest": "Si", "share": 0.5, "nitrogen": 0}, "what": "band alignment of amorphous Si₂Ta₂O₉ on 4H-SiC(0001)", "method": "The line-up is the mean of 10 stacks in r²SCAN, and the insulator's edges are the median of 6 vibrating cells in dielectric-dependent PBE0. All were quenched with the learned potential PET-MAD. The channel's edges are HSE06's, with spin–orbit coupling. The code is our DFT code, but for the channel's lattice and spin–orbit shift and the permittivity, which are VASP's. The interfaces are abrupt, with no interlayer. A stack has a gap if r²SCAN gives it over 0.3 eV at its one k-point. The others are averaged in, and the barriers are unsound if they are the majority. The optical permittivity is from r²SCAN in VASP.", "check_against_measurements": {"summary": "Barriers for holes were compared with 18 photoemission values from three groups, mostly of simple oxides on GaN. A change of insulator within one group's values was 0.63 eV off, against 1.03 eV for predicting no change, but among the metal oxides alone it was hardly better than predicting no change. Barriers for electrons failed the same check (1.6 eV off, no better than no change), and oxynitrides, the interface's own dipole and the other properties are unchecked.", "properties": {"barrier for holes": {"bar": "missed, with an error in a change of 0.63 eV, where 0.5 was allowed and predicting no change gives 1.03", "least_change_taken_as_resolved": "0.65 eV"}}, "failed": {"barrier for electrons": "an error in a change of 1.63 eV, against a bar of 0.50 and 1.60 for predicting no change"}}, "known_limit": "Against 12 measured cases on GaN and SiC, ten of this method's conduction edges were within about 0.8 eV, as often high as low. MgO's was about 3 eV too low, and that of an oxide of Al and Ti 1.5 eV too high. So a change in the barrier for electrons between insulators was no better than predicting none.", "caveats": ["By our own rule, a cell is partly crystallised if its cations' strongest Bragg peak is over half a perfect crystal's. Glassy ones have 0.15 to 0.4 of it, and some lie between.", "The hybrid's gaps of these glasses can miss those of real films by about 2 eV either way. Silica's is 9.9 eV against a measured 8.9 (Afanas'ev and Stesmans, 2000), and MgO's barriers on GaN are 2.3 eV for holes and 0.1 for electrons, against a measured 1.2 and 2.8 (Supardan and colleagues, 2019)."], "against_photoemission": "This very pair wasn't compared. In the check's SiO₂ on 4H-SiC, the insulator's conduction edge over the channel's valence edge is 0.13 eV above one group's measured value, and the barrier for holes is 0.88 eV above one group's measured value. This design may miss by another amount.", "percent_of_stacks_with_a_gap": 100.0, "channel_gap_ev": 3.137, "values": {"electron_barrier_ev": 1.037, "hole_barrier_ev": 2.582, "insulator_gap_ev": 6.757, "density_g_cm3": 4.57, "optical_permittivity": 2.94}, "standard_errors_of_sampling": {"electron_barrier_ev": 0.178, "hole_barrier_ev": 0.187, "insulator_gap_ev": 0.165, "density_g_cm3": 0.097, "optical_permittivity": 0.047}, "partly_crystallised_but_counted_with_the_rest": {"stacks": "0 of 10", "cells_of_the_glass": "0 of 6"}, "definitions": "The barrier for holes is the channel's valence edge less the insulator's, and that for electrons is the insulator's conduction edge less the channel's. By our own rule, the glass's valence edge passes over one filled level for every 20 anions, which in oxides usually puts it 0.2 to 0.7 eV under the highest, and with nitrogen can put it further. Its conduction edge passes over up to as many empty levels that are spread over fewer than ten atoms.", "run_times": ["r²SCAN and HSE06 on the channel's crystal in our DFT code (8 atoms): 8 s on 16 vCPUs (Intel Xeon).", "melt, quench and vibrations of the glass with PET-MAD, 6 runs (104 atoms): 1,718 to 2,191 s each on 4 vCPUs (AMD EPYC).", "r²SCAN relaxation of the glass in our DFT code, 6 runs (104 atoms): 182 to 539 s each on 16 vCPUs (AMD EPYC, Intel Xeon).", "levels of the glass in our DFT code, once with HSE06 and twice with dielectric-dependent PBE0, 6 runs (104 atoms): 229 to 577 s each on 16 vCPUs (AMD EPYC, Intel Xeon).", "melt and quench of the insulator on the channel with PET-MAD, 10 runs (284 atoms): 776 to 1,643 s each on 16 vCPUs (AMD EPYC).", "r²SCAN relaxation of the stack in our DFT code, 10 runs (380 atoms): 164 to 353 s each on 16 vCPUs (AMD EPYC, Intel Xeon)."]}